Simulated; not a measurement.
{"series": "Core levels of the products of the adsorption of the hydrides of Ge, As, Se and Br on bare α-Al₂O₃(0001)", "what_changes": "the element", "about": "These values are gathered from the members' own records, and the series may have further members that aren't given here. A pair of members is compared in the methods that have both. The methods disagree on it if two put it in opposite orders, each by more than any stated margin, and it's otherwise too close to tell if one is within that margin. Signs are counted likewise. A percentage is null where the mean size is within the margin. Agreement between methods doesn't show that they're right.", "quantities": [{"quantity": "shift of the named atom's line from the free molecule's, in eV", "methods_and_checks": ["Plane-wave PAW DFT in VASP 6.6.1, as the difference of total energies with and without a core hole, corrected on a surface for the hole's periodic images. Each functional takes the same structure, which r²SCAN+rVV10 in our DFT code relaxed, mostly from a learned potential's proposal. Each element's binding energies are tied to one measured line, so the functionals' agreement on their size shows little, and it's their changes between members that test them. The runs have a frozen core, and on our test molecules r²SCAN's 2p shifts of Al, Si, P and S were on average 6 to 7% larger than all-electron PySCF's, by up to 0.6 eV, and some metals' were off by as large a share or more. A small shift whose initial- and final-state parts nearly cancel can be off by a larger one. A member with unlike atoms of an element gives the sort that its note names. Unless the quantity names an element, that atom can be of another element from one member to the next, as the one that binds comes first. Outside metals each face has its own zero, its vacuum level, so a change of binding energy between faces includes that of their potentials, and spectra wouldn't show it as it stands. Members can differ in their site and coverage, and their own records have the known errors."], "members": [{"member": "H2Se", "note": "3d5/2 of Se in HSe, bonded to H, and to Al of the surface; counted from free H2Se's Se bonded to 2 H; its sort is unchecked against measurements", "r²SCAN": -3.05, "HSE06": -3.04, "PBEsol": -2.96}, {"member": "HBr", "note": "3d5/2 of Br, bonded to Al of the surface; counted from free HBr's Br bonded to H; its sort is unchecked against measurements", "r²SCAN": -3.44, "HSE06": -3.45, "PBEsol": -3.38}], "agreement": {"margin": 0.1, "all methods": {"on_each_member's_sign": {"agree": 2, "disagree": 0}, "on_each_pair's_order": {"agree": 1, "disagree": 0}}, "HSE06 against r²SCAN": {"on_each_member's_sign": {"agree": 2, "disagree": 0}, "on_each_pair's_order": {"agree": 1, "disagree": 0}, "mean_difference": 0.0, "mean_absolute_difference_as_percent_of_the_mean_size": 0.3, "mean_absolute_difference_in_changes_between_members_as_percent_of_their_mean_size": 5.1}, "PBEsol against r²SCAN": {"on_each_member's_sign": {"agree": 2, "disagree": 0}, "on_each_pair's_order": {"agree": 1, "disagree": 0}, "mean_difference": 0.075, "mean_absolute_difference_as_percent_of_the_mean_size": 2.3, "mean_absolute_difference_in_changes_between_members_as_percent_of_their_mean_size": 7.7}}}, {"quantity": "shift from the substrate's own line, of a surface atom that the species has changed, in eV", "methods_and_checks": ["Plane-wave PAW DFT in VASP 6.6.1, as the difference of total energies with and without a core hole, corrected on a surface for the hole's periodic images. Each functional takes the same structure, which r²SCAN+rVV10 in our DFT code relaxed, mostly from a learned potential's proposal. Each element's binding energies are tied to one measured line, so the functionals' agreement on their size shows little, and it's their changes between members that test them. The runs have a frozen core, and on our test molecules r²SCAN's 2p shifts of Al, Si, P and S were on average 6 to 7% larger than all-electron PySCF's, by up to 0.6 eV, and some metals' were off by as large a share or more. A small shift whose initial- and final-state parts nearly cancel can be off by a larger one. A member with unlike atoms of an element gives the sort that its note names. Unless the quantity names an element, that atom can be of another element from one member to the next, as the one that binds comes first. Outside metals each face has its own zero, its vacuum level, so a change of binding energy between faces includes that of their potentials, and spectra wouldn't show it as it stands. Members can differ in their site and coverage, and their own records have the known errors."], "members": [{"member": "H2Se", "note": "2p3/2 of surface Al bonded to 3 O, and to Se of the species; its sort is unchecked against measurements", "r²SCAN": -0.32, "HSE06": -0.27, "PBEsol": -0.21}, {"member": "HBr", "note": "2p3/2 of surface Al bonded to 3 O, and to Br of the species; its sort is unchecked against measurements", "r²SCAN": 0.01, "HSE06": 0.06, "PBEsol": 0.09}], "agreement": {"margin": 0.1, "all methods": {"on_each_member's_sign": {"agree": 1, "disagree": 0, "too_close_to_tell": 1}, "on_each_pair's_order": {"agree": 1, "disagree": 0}}, "HSE06 against r²SCAN": {"on_each_member's_sign": {"agree": 1, "disagree": 0, "too_close_to_tell": 1}, "on_each_pair's_order": {"agree": 1, "disagree": 0}, "mean_difference": 0.05, "mean_absolute_difference_as_percent_of_the_mean_size": 30.3, "mean_absolute_difference_in_changes_between_members_as_percent_of_their_mean_size": 0.0}, "PBEsol against r²SCAN": {"on_each_member's_sign": {"agree": 1, "disagree": 0, "too_close_to_tell": 1}, "on_each_pair's_order": {"agree": 1, "disagree": 0}, "mean_difference": 0.095, "mean_absolute_difference_as_percent_of_the_mean_size": 57.6, "mean_absolute_difference_in_changes_between_members_as_percent_of_their_mean_size": 9.1}}}]}